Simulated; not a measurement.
{"formula": "LaEuAu2", "space_group": "P2_1/m", "property": "electric field gradients and quadrupole couplings", "method": {"name": "r²SCAN", "program": "dft", "known_error": "These runs use the DFT code's usual PAW data, as the ground state did."}, "notes": ["The gradients are for atoms at rest. Vzz is the tensor's principal value of largest size. A coupling is the size of eQVzz/h, for the isotope's tabulated quadrupole moment Q (Stone, IAEA, INDC(NDS)-0833, 2021). A site's number counts its element's sites in the structure's order.", "Spin–orbit coupling is left out, which can move the gradients at and beside Eu and Au. In our tests it moved some heavy elements' by next to nothing, and Bi's in Bi₂Se₃ by over half.", "We haven't compared a gradient at Eu with measurement, so the known error doesn't cover it.", "The gradients are those of the magnetic state, whose order, uneven filling of the orbitals or slight distortion can give a site a gradient or an asymmetry that the structure's symmetry forbids. Where it makes a site's atoms differ, the largest is given. An NQR line leaves out the hyperfine field of that order, which would split it.", "The remaining notes are on the crystal's structure and ground state.", "r²SCAN puts Eu's filled 4f levels too high, which narrows the gap of a compound of divalent Eu or closes it, and its volume can be 5% too small.", "r²SCAN can choose the wrong magnetic order in a metal."], "caution": "Some of these results are doubtful; see the notes after them.", "values": {"sites": {"La": {"Vzz_1e21_V_per_m2": 7.33, "asymmetry": 0.23, "isotope": "139La", "quadrupole_coupling_size_MHz": 36.5, "highest_NQR_line_MHz": 7.78}, "Eu": {"Vzz_1e21_V_per_m2": 7.23, "asymmetry": 0.74, "isotope": "151Eu", "quadrupole_coupling_size_MHz": 158, "highest_NQR_line_MHz": 43.6}, "Au1": {"Vzz_1e21_V_per_m2": 14.0, "asymmetry": 0.76, "Vzz_axis": "at 88° to its shortest bond (to Au)", "isotope": "197Au", "quadrupole_coupling_size_MHz": 185, "highest_NQR_line_MHz": 101}, "Au2": {"Vzz_1e21_V_per_m2": 14.4, "asymmetry": 0.99, "isotope": "197Au", "quadrupole_coupling_size_MHz": 190, "highest_NQR_line_MHz": 109}}}, "structure": {"cell": {"a": 5.922, "b": 4.822, "c": 7.665, "beta": 91.46}, "sites": [["La", "2e", 0.1454, 0.25, 0.314], ["Eu", "2e", 0.3562, 0.25, 0.8144], ["Au", "2e", 0.654, 0.25, 0.4637], ["Au", "2e", 0.8553, 0.25, 0.9581]], "relaxed_in": "r²SCAN", "starting_structure": "a calculated one from the Open Quantum Materials Database"}, "ground_state": {"method": "r²SCAN", "program": "dft", "energy_above_hull_meV_per_atom": 3, "magnetic_order": "antiferromagnetic", "kind_of_order_is_decided_in_this_method": false}, "notes_on_the_results": {"notes": ["By Löwdin's projections in the DFT code, Au1's d orbitals hold 9.59 electrons, and dxy + dx²−y² − (dxz + dyz)/2 − dz² is −0.02, with z along the axis of Vzz; Au2's d orbitals hold 9.61 electrons, and dxy + dx²−y² − (dxz + dyz)/2 − dz² is 0.00, with z along the axis of Vzz. These counts move charge from anions to cations, so they compare only between sites with like neighbours, and to about 0.03 electron. A positive imbalance makes Vzz more positive, but uneven p orbitals, which aren't counted, often outweigh it.", "The gradient at Au1 and Au2 is less sure than the known error says. Those of linear gold(I) were 11 to 38% too small, and those of square-planar gold(III) up to 1.9 mm/s off, most of all where the measured one is near zero.", "At La and Eu, a coarser mesh of k-points may change the gradient by up to a quarter, or by 0.04 × 10²¹ V/m² where it is small.", "Where the asymmetry is near 1, Vzz's sign and axis say little.", "The remaining notes are on the crystal's structure and ground state.", "Learned potentials relaxed some other structures of this formula and put them higher, and DFT didn't calculate them, so one may still be lower.", "The magnetic order is undecided, since the lowest states are too close to rank with confidence."]}, "run_times": {"this_property": ["r²SCAN single point with electric field gradients (16 atoms, 432 k-points, spin-polarised): 5.0 min on 16 vCPUs (Intel Xeon).", "r²SCAN single point with electric field gradients on a coarser k-mesh as a check (16 atoms, 200 k-points, spin-polarised): 2.9 min on 16 vCPUs (Intel Xeon).", "r²SCAN single point (16 atoms, 200 k-points, spin-polarised): 91 s on 16 vCPUs (Intel Xeon).", "Together these used 2.5 vCPU-hours."]}}